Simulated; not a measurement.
{"fragment": "CH3C(C)C(CH2)CH3", "formula": "C6H8", "face": "Ru(10-15)", "about": "Part of a network of reactions for the thermal atomic layer deposition of Ru on itself. The slab was cut from the crystal at rev-vdW-DF2's lattice (a = 2.711, c = 4.276 Å), and is 7.2 Å thick, with its lowest 50% of atoms held. It has narrow (0001) terraces, between steps of both close-packed sorts. In rev-vdW-DF2's tests of this slab with Cl, CO and an adatom, a finer k-mesh than the energies' moved an energy of adsorption by up to 0.01 eV (0.6%), a wider cell (where the site was the same) by 0.01 eV (0.6%), and more held layers by 0.13 eV (7.0%), where the percentages are of those energies' mean size.", "method": "Plane-wave PAW DFT. rev-vdW-DF2 made the structures and vibrations, from starts that learned potentials proposed, and r²SCAN+rVV10, optB88-vdW and RPBE are single points on those structures. optB88-vdW is close kin to rev-vdW-DF2, so their agreement shows little, and RPBE has no dispersion, so it binds large fragments too weakly. A star marks what is adsorbed. Each fragment is alone in its cell on a clean face, where a film that grows is crowded and rough. Energies are electronic, with no zero-point energy unless they say so. The slab is Ru80, with its lowest 40 atoms held, in a cell of 1.35 nm² by 25 Å, with a dipole correction. Its k-mesh is 2×2 shifted for structures and 3×3 for energies, which are extrapolated from a Gaussian smearing of 0.2 eV. Each energy had a search for lower electronic states. rev-vdW-DF2's also tested for a magnet, and the other methods have spin only where it found one. Free molecules and solids were relaxed in rev-vdW-DF2 too, in cells and meshes of their own, and each method has one cutoff for them and the slab. Atoms count as bonded within 1.22 times the sum of their covalent radii plus 0.1 Å, and hollows of different stacking aren't told apart. Wavenumbers are with the slab held still, so by the reduced mass the stretch of a bond to one of its atoms is too low, by up to about half where that atom is much the lighter.", "search": "The learned potential PET-MAD relaxed 112 starts, which were made by docking it at random sites. It then tried 96 changes to the lowest. Another learned potential relaxed 144 more starts. DFT relaxed 5 of the proposed structures.", "known_errors": ["Against 9 binding energies of H, O and small molecules on Ru, Rh and Ir, derived from measurements, the mean absolute error was 0.33 eV (29% of the mean size) in rev-vdW-DF2, 0.49 (43%) in r²SCAN+rVV10, 0.33 (29%) in optB88-vdW and 0.29 (25%) in RPBE. In rev-vdW-DF2, all of them were too strong. RPBE's error is mostly that of NH₃ and two alkanes, which it binds too weakly or not at all. In rev-vdW-DF2, 7 differences between them of over 0.2 eV (0.61 on average) were 25% off, and 100% had the right sign. So rev-vdW-DF2 missed our pass mark (0.2 eV and 25%, with differences under 50% off and 85% right in sign). Trends between faces are barely tested. No measured case had a halogen, a precursor or a large ligand, or was on Mo or a compound.", "A random 75 early fragments were searched again, about three times as hard and from another seed. In rev-vdW-DF2 that found a state over 0.1 eV lower (3% of a mean formation energy) in 6 of them, by at most 0.8 eV. The larger ones among them had had about 50 to 65 starts on PET-MAD, where later ones have 112."], "first_starts_that_became_something_else_on_PET-MAD": {"cyclo[C(CH3)C(CH3)CCH2]*": 1, "CH3C(CH2)CCCH3*": 1}, "formation_energy_eV": {"reaction": "6 CH4(g) → CH3C(C)C(CH2)CH3* + 8 H2(g)", "rev-vdW-DF2": 3.31, "r²SCAN+rVV10": 3.66, "optB88-vdW": 3.45, "RPBE": 5.71, "range": "2.40 eV, 60% of their mean size (0.35 eV without RPBE)", "signs": "agree"}, "in_rev-vdW-DF2": {"bonded": "C to 3 Ru; C to 1 Ru (×2); C to 2 Ru", "bonds_to_the_slab_Å": {"C1–Ru(s)": [1.99, 2.06, 2.08], "C2–Ru(s)": [2.38], "C7–Ru(s)": [2.31, 2.42], "C8–Ru(s)": [2.1]}, "own_bonds_Å": {"C1–C2": 1.45, "C2–C3": 1.52, "C2–C7": 1.47, "C7–C8": 1.45, "C7–C11": 1.51, "C11–H12": 1.14}, "bader_charge_e": -0.72, "bader_charges_e": {"C1": -0.51, "C2": -0.08, "C3": 0.03, "C7": -0.13, "C8": -0.17, "C11": -0.02}, "work_function_eV": {"clean": 4.87, "with_it": 4.27}, "d_band_centre_of_the_bonded_atoms_when_clean_eV": -1.45, "largest_move_of_a_slab_atom_Å": 0.14, "wavenumbers_cm-1": "87 130 143 146 179 243 277 299 330 391 416 451 523 541 591 650 725 856 918 948 958 982 998 1077 1192 1246 1263 1339 1341 1375 1388 1396 1409 1460 2519 2870 2930 2941 2984 3001 3038 3065", "poses_and_their_eV_above_it_on_the_structures_mesh": [["C to 3 Ru; C to 1 Ru (×2); C to 2 Ru", 0.0], ["C to 3 Ru; C to 1 Ru (×4); H to 1 Ru", 0.1], ["C to 3 Ru; C to 1 Ru (×3)", 0.28], ["C to 3 Ru; C to 1 Ru; C to 2 Ru; H to 1 Ru", 0.39], ["C to 4 Ru; C to 1 Ru (×2); C to 2 Ru", 0.55]], "structure_Å": "C1 0.00 0.00 0.01; C2 0.81 -0.58 1.06; C3 0.23 -1.68 1.93; H4 -0.25 -1.23 2.82; H5 1.00 -2.39 2.27; H6 -0.53 -2.26 1.39; C7 1.90 0.22 1.62; C8 1.76 1.66 1.79; H9 2.42 2.12 2.54; H10 0.74 2.06 1.78; C11 2.94 -0.51 2.44; H12 3.47 -1.36 1.89; H13 2.49 -1.03 3.30; H14 3.73 0.17 2.79; Ru(s) 0.29 1.44 -1.43; Ru(s) 0.58 -1.32 -1.50; Ru(s) -1.87 -0.18 -0.65; Ru(s) 2.86 -1.03 -0.07; Ru(s) 2.64 1.74 -0.11"}, "run_times": ["a search for a fragment's poses with the learned potential PET-MAD (94 atoms): 896 s on 16 vCPUs (AMD EPYC).", "relaxations with a learned potential, and not DFT (94 atoms): 28 s on one shared H100.", "rev-vdW-DF2 relaxation of a slab, 6 runs (80 to 94 atoms): 45 to 738 s each on 16 vCPUs (AMD EPYC, Intel Xeon).", "rev-vdW-DF2 single point on a slab, with a search for lower electronic states, 3 runs (80 to 94 atoms): 31 to 1,252 s each on 16 vCPUs (AMD EPYC).", "r²SCAN+rVV10 single point on a slab, with a search for lower electronic states, 2 runs (80 to 94 atoms): 170 to 217 s each on 16 vCPUs (AMD EPYC).", "optB88-vdW single point on a slab, with a search for lower electronic states, 2 runs (80 to 94 atoms): 45 to 58 s each on 16 vCPUs (AMD EPYC).", "RPBE single point on a slab, with a search for lower electronic states, 2 runs (80 to 94 atoms): 39 to 46 s each on 16 vCPUs (AMD EPYC).", "rev-vdW-DF2 force constants of an adsorbate by finite differences in the DFT code, 3 runs (94 atoms): 654 to 1,750 s each on 16 vCPUs (AMD EPYC, Intel Xeon)."]}